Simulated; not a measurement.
{"formula": "Ca2Cu3AgP4", "space_group": "P-4m2", "property": "Bader charges", "method": {"name": "r²SCAN, with Bader's analysis of the density", "program": "our DFT code", "known_error": "In our tests on over 100 crystals, our DFT code's and VASP's mean charges of an element differed by 0.01 e in the median, and by about 0.3 e at most, in perchlorates, where our DFT code's match a calculation with all the electrons."}, "notes": ["Sites are numbered by element in the order of the structure's list, and are given only where an element's atoms differ by 0.05 e or more.", "A Bader charge is not an oxidation state: in a salt it's usually smaller, and in an alloy it also counts how the atoms share the space.", "Our own script averages the atoms' charges, and gives any maximum of the density on a bond between two like atoms of a non-metal or metalloid to those atoms.", "Electrons between the atoms, as in an electride, count as an atom's unless the density has a maximum there."], "values": {"mean_charges_e": {"Ca": 1.45, "Cu": 0.14, "Ag": -0.02, "P": -0.83}, "charges_of_unlike_sites_e": {"Cu1": 0.22, "Cu2": 0.1, "P1": -0.6, "P2": -0.61, "P3": -1.05}, "mean_basin_volumes_Å3": {"Ca": 13.2, "Cu": 13.2, "Ag": 17.8, "P": 20.6}}, "structure": {"cell": {"a": 4.078, "c": 9.974}, "sites": [["Ca", "2g", 0, 0.5, 0.254], ["Cu", "1a", 0, 0, 0], ["Cu", "2g", 0, 0.5, 0.6225], ["Ag", "1b", 0.5, 0.5, 0], ["P", "1c", 0.5, 0.5, 0.5], ["P", "1d", 0, 0, 0.5], ["P", "2g", 0, 0.5, 0.8515]], "relaxed_in": "r²SCAN", "starting_structure": "a calculated one from the Alexandria database"}, "ground_state": {"method": "r²SCAN", "program": "our DFT code", "energy_above_hull_meV_per_atom": 98, "magnetic_order": "none"}, "run_times": {"this_property": ["Our DFT code, r²SCAN single point with Bader charges (10 atoms, 576 k-points): 56 s on 4 vCPUs (Intel Xeon)."]}}